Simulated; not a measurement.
{"material": "amorphous As₁₄Se₅₉Te₂₇", "nominal_atomic_percent": {"As": 14.0, "Se": 59.0, "Te": 27.0}, "how_its_cells_were_made": "A learned potential (a NEP) cooled 6 melts of about 100 atoms (starting temperature 1200 K) at 0.7 K/ps, under 0.3 GPa, and another, PET-MAD, annealed them. VASP, in r²SCAN+rVV10 without spin, then relaxed each glass's atoms and volume at 0 K. The melts were cooled under a load, which was chosen to bring six trial glasses near their measured densities. So fast a quench leaves more disorder than a real glass has, and the composition may really crystallise or unmix.", "cell": "Number 6 of 6. One cell's values scatter about the glass's.", "atoms_in_the_cell": {"As": 14, "Se": 59, "Te": 27}, "structure": {"method": "A learned potential's quench, last relaxed in r²SCAN+rVV10 by our DFT code.", "cubic_cell_side_angstrom": 14.68, "positions_angstrom": {"As": [[12.23, 8.23, 13.3], [1.84, 1.59, 5.77], [4.72, 8.91, 8.6], [12.96, 0.95, 6.05], [3.6, 3.35, 8.6], [1.97, 2.61, 14.16], [6.3, 3.05, 6.46], [1.11, 6.3, 8.27], [12.3, 6.72, 7.17], [11.98, 14.42, 2.86], [1.34, 9.7, 8.08], [2.4, 6.84, 13.27], [0.72, 5.39, 1.61], [9.25, 13.62, 4.87]], "Se": [[2.79, 1.21, 3.56], [5.34, 1.69, 8.31], [1.1, 8.91, 13.78], [5.93, 8.83, 3.96], [11.13, 12.4, 3.95], [3.81, 10.41, 12.03], [8.3, 8.74, 0.27], [11.09, 8.08, 4.51], [10.29, 5.04, 14.44], [3.68, 10.53, 1.13], [7.41, 11.95, 4.9], [14.44, 2.66, 5.18], [1.27, 13.65, 7.95], [10.51, 3.28, 10.61], [9.14, 2.22, 1.84], [4.75, 6.9, 7.25], [12.07, 2.36, 7.79], [12.53, 7.9, 0.96], [0.67, 8.03, 6.52], [8.76, 12.37, 10.39], [11.23, 1.43, 4.41], [0.96, 0.55, 13.38], [1.86, 12.2, 3.5], [12.67, 14.62, 10.99], [4.67, 7.61, 13.03], [4.34, 5.28, 3.73], [8.29, 9.73, 12.78], [10.28, 0.21, 1.19], [9.31, 9.53, 5.0], [12.27, 3.83, 0.33], [4.95, 12.77, 9.48], [10.07, 13.27, 7.11], [13.54, 5.73, 9.0], [4.01, 1.41, 14.66], [3.48, 14.06, 10.73], [8.68, 2.78, 7.06], [2.94, 3.68, 6.33], [7.25, 2.57, 12.53], [5.38, 5.31, 12.87], [12.24, 1.89, 13.75], [5.82, 11.27, 11.15], [10.12, 6.72, 8.17], [7.74, 5.0, 1.93], [1.91, 7.99, 9.82], [0.81, 2.91, 1.58], [6.77, 0.26, 12.69], [10.76, 6.45, 12.56], [1.56, 9.42, 1.29], [7.02, 9.65, 7.94], [13.06, 9.16, 9.48], [11.78, 4.73, 5.73], [2.91, 5.84, 0.68], [13.65, 12.46, 0.4], [3.5, 10.33, 7.12], [9.48, 4.62, 5.61], [1.28, 5.77, 3.85], [6.67, 5.13, 4.05], [0.11, 13.34, 4.53], [7.63, 5.97, 12.6]], "Te": [[6.45, 0.83, 5.03], [3.64, 7.76, 4.11], [1.95, 4.8, 11.02], [7.79, 13.57, 8.35], [6.4, 5.5, 8.84], [10.58, 8.52, 10.04], [6.75, 1.27, 2.13], [1.51, 2.21, 9.93], [9.41, 10.65, 1.53], [1.0, 13.93, 0.98], [7.96, 2.94, 10.05], [13.46, 2.67, 11.54], [10.83, 0.93, 9.6], [5.66, 3.41, 0.75], [14.24, 12.11, 6.85], [10.83, 10.49, 12.75], [13.92, 11.42, 12.76], [3.95, 13.74, 4.27], [1.18, 12.71, 10.37], [9.14, 14.06, 12.28], [7.38, 7.98, 5.99], [7.45, 7.57, 10.53], [3.24, 12.14, 13.91], [14.39, 5.1, 12.65], [7.25, 12.15, 2.37], [12.91, 11.72, 9.65], [10.58, 6.82, 2.29]]}}, "density": {"method": "The volume that VASP's r²SCAN+rVV10 gave after the learned potential's quench.", "known_error": "It was about 4% under the measured density in 32 chalcogenide glasses and films.", "g_per_cm3": 4.8}, "thermal_conductivity": {"method": "Calculated by the harmonic theory of Allen and Feldman, in r²SCAN+rVV10 without spin, by our plane-wave PAW DFT code. That relaxed the cell's atoms again at its volume, to 0.003 eV/Å, and found its force constants by perturbation theory, at 300 eV and Γ. They were interpolated to 4×4×4 wavevectors. The long-ranged forces of the Born charges are left out in this cell, where the filled and empty levels at that k-point, which may be a defect's, lie within 0.5 eV, and the levels there are smeared by 0.05 eV. A mode's diffusivity sums its couplings to the others by the heat flux, and we gave that sum's delta function a Gaussian's standard deviation of 0.32 meV, which is four spacings of the lower half of the modes. The modes have Bose–Einstein statistics, and the structure is frozen at every temperature. Anharmonicity, the long free paths of sound waves, any electrons' heat and a film's interfaces are left out.", "known_error": "It usually reads low, and it failed its check on changes. For about 35 chalcogenide glasses and films at room temperature, it gave a median of about 0.75 of the measured value, and 0.6 to 1.15 for eight in ten. Most bulk selenides read about 0.7, as did Ge₂Sb₂Te₅, the best-measured film, while one laboratory's films and two Te-rich glasses mostly read high. It followed the changes among bulk Ge–Ga–Se glasses, but among like tellurides it did worse than assuming none. Other temperatures are unchecked, and many such glasses soften or crystallise below 600 K.", "at_300_k_w_per_m_k": 0.135, "along_x_y_and_z_at_300_k_w_per_m_k": [0.149, 0.116, 0.139], "by_temperature_w_per_m_k": {"100 K": 0.126, "150 K": 0.131, "200 K": 0.133, "250 K": 0.134, "300 K": 0.135, "400 K": 0.135, "500 K": 0.135, "600 K": 0.136}}, "run_times": ["r²SCAN+rVV10 relaxation, perturbation theory and Allen–Feldman sums in our DFT code (100 atoms): 1,198 s on 16 vCPUs (AMD EPYC)."]}